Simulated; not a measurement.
{"formula": "CaNiRh2C", "space_group": "P4/mmm", "property": "electric field gradients and quadrupole couplings", "method": {"name": "r²SCAN", "program": "our DFT code", "known_error": "In our tests on 74 crystals, 83 quadrupole couplings of various elements lay typically 10% from the measured ones, and within 25% four times in five, though small ones can be far off."}, "notes": ["The gradients are for atoms at rest. Vzz is the tensor's principal value of largest size. A coupling is the size of eQVzz/h, for the isotope's tabulated quadrupole moment Q (Stone, IAEA, INDC(NDS)-0833, 2021).", "The gradient at Ni is less sure than the known error says. In our repeats of gradients over 0.3 × 10²¹ V/m² that passed our other checks, our DFT code's and VASP's sizes differed by over a quarter at 17 of 48 sites of Ni and 12 of 44 of Ir, against 4% of all others."], "caution": "Some of these results are doubtful; see the notes after them.", "values": {"sites": {"Ca": {"Vzz_1e21_V_per_m2": -0.91, "asymmetry": 0.0, "Vzz_axis": "along c", "isotope": "43Ca", "quadrupole_coupling_size_MHz": 0.902, "highest_NQR_line_MHz": 0.193}, "Ni": {"Vzz_1e21_V_per_m2": 5.52, "asymmetry": 0.0, "isotope": "61Ni", "quadrupole_coupling_size_MHz": 21.6, "highest_NQR_line_MHz": 10.8}, "Rh": {"Vzz_1e21_V_per_m2": -1.02, "asymmetry": 0.27}, "C": {"Vzz_1e21_V_per_m2": 0.21, "asymmetry": 0.0}}}, "structure": {"cell": {"a": 4.133, "c": 3.914}, "sites": [["Ca", "1a", 0, 0, 0], ["Ni", "1c", 0.5, 0.5, 0], ["Rh", "2e", 0, 0.5, 0.5], ["C", "1d", 0.5, 0.5, 0.5]], "relaxed_in": "r²SCAN", "starting_structure": "a calculated one from the Alexandria database"}, "ground_state": {"method": "r²SCAN", "program": "our DFT code", "energy_above_hull_meV_per_atom": 40, "magnetic_order": "none"}, "notes_on_the_results": {"notes": ["At Ni, Rh and C, a coarser mesh of k-points may change the gradient by up to a quarter, or by 0.04 × 10²¹ V/m² where it is small."]}, "run_times": {"this_property": ["Our DFT code, r²SCAN single point with electric field gradients, 2 runs (5 atoms): 16 s (2,662 k-points) and 33 s (5,600 k-points) on 4 vCPUs (AMD EPYC)."]}}